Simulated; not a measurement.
{"formula": "TaCr3Al2C2", "space_group": "P3m1", "property": "orbital make-up of the electronic states", "method": {"name": "r²SCAN, with Löwdin's projections of the states", "program": "our DFT code", "known_error": "In our tests on 61 crystals, our DFT code and VASP agreed within 0.05 eV on a centre and 1 point on a share nine times in ten, but another choice of orbitals often changes a share by 10 to 60% of itself, and typically moves a centre by 0.1 eV, or by 0.3 for an early metal's d and 0.7 for a metal's p."}, "notes": ["Our DFT code projects the states on free atoms' orbitals, made orthogonal by Löwdin's method, and our own script averages over energy, so counts and shares are approximate.", "A shell's centre is the mean energy of the middle 80% of its filled states, over all its element's atoms, and its marks are the means around their 10% and 90% points. Its count includes its share of the bonds, so a formally empty shell has one too.", "Energies are from the Fermi level, and states are counted down to −17 eV. A shell may have gaps between its marks, so its centre is a mean and needn't be a level. Weight in a distant band can pull a mark far out, and the centre too.", "Densities of states are of both spins, and are converged to about 5%, except beside narrow peaks and in dips. Those at the Fermi level are averaged over about 0.1 eV, so beside a steep edge they take in its tail.", "The rest of the states lies in shells that aren't named, such as most elements' outer s, or in no orbital, as between the atoms. Most metals' empty p shells aren't projected on, so their neighbours' counts and shares take in part of that weight.", "These states are calculated without spin–orbit coupling, which would split Ta 5d.", "The remaining notes are on the crystal's structure and ground state.", "r²SCAN puts the magnetic metals Cr, Fe and Co too low in energy beside many of their compounds, so one that has been made can seem unstable, most of all where that element is among its competing phases.", "r²SCAN can give a metal moments that are too large, or that the real one lacks, and can choose the wrong order."], "caution": "The crystal's structure or ground state is in some doubt; see the notes after the results.", "values": {"filled_shells": {"Ta 5d": {"electrons_per_atom": 4.0, "centre_eV": -3.46, "lower_mark_eV": null, "upper_mark_eV": -0.8}, "Cr 3d": {"electrons_per_atom": 5.1, "centre_eV": -2.64, "lower_mark_eV": -6.2, "upper_mark_eV": -0.6}, "Al 3p": {"electrons_per_atom": 2.2, "centre_eV": -3.68, "lower_mark_eV": -7.6, "upper_mark_eV": -1.5}, "C 2p": {"electrons_per_atom": 3.2, "centre_eV": -4.93, "lower_mark_eV": -6.7, "upper_mark_eV": -2.9}}, "states_at_the_fermi_level_per_eV_per_atom": 0.51, "mean_states_per_eV_per_atom_in_ranges_from_the_fermi_level": {"−1.5 to 0 eV": 0.54, "−0.3 to 0 eV": 0.43, "0 to 0.3 eV": 0.57, "0 to 1.5 eV": 0.67}, "shares_at_the_fermi_level_percent": {"Cr 3d": 73, "Ta 5d": 12, "Al 3p": 6, "C 2p": 5, "the rest": 4}, "states_at_the_fermi_level_per_eV_per_atom_of_its_element": {"Ta 5d": 0.47, "Cr 3d": 0.99, "Al 3p": 0.12, "C 2p": 0.11}}, "structure": {"cell": {"a": 2.929, "c": 13.09}, "sites": [["Ta", "1a", 0, 0, 0], ["Cr", "1a", 0, 0, 0.3332], ["Cr", "1b", "1/3", "2/3", 0.4961], ["Cr", "1b", "1/3", "2/3", 0.8166], ["Al", "1a", 0, 0, 0.6549], ["Al", "1b", "1/3", "2/3", 0.1753], ["C", "1c", "2/3", "1/3", 0.4139], ["C", "1c", "2/3", "1/3", 0.8962]], "relaxed_in": "r²SCAN", "starting_structure": "a calculated one from the Open Quantum Materials Database"}, "ground_state": {"method": "r²SCAN", "program": "our DFT code", "energy_above_hull_meV_per_atom": 92, "magnetic_order": "antiferromagnetic"}, "notes_on_the_results": {"notes": ["Part of Ta 5d lies far down, among the s bands, which pull its lower mark down to −8.4 eV, so that isn't given as a value.", "Within 1.5 eV of the Fermi level the density of states, per eV and atom and averaged over about 0.1 eV, is highest (0.84) at +1.10 eV. Within 1.5 eV of the Fermi level it is lowest (0.40) at +0.35 eV.", "The remaining notes are on the crystal's structure and ground state.", "In its magnetic order, a distortion strains the crystal by up to 0.6% and shifts atoms by up to 0.04 Å, which is averaged out in the structure that is given."]}, "run_times": {"this_property": ["Our DFT code, r²SCAN single point with density of states (16 atoms, 1,008 k-points, 6,877-point k-mesh for the density of states, spin-polarised): 6.8 min on 16 vCPUs (AMD EPYC)."]}}